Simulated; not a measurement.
{"series": "the passivants of one O vacancy (at O186, a vacancy of O) in a stack of amorphous ZrO₂ on amorphous Al₂O₃, by the passivant", "what_changes": "the passivant", "about": "These values are gathered from the members' own records, and the series may have further members that aren't given here. A pair of members is compared in the methods that have both. The methods disagree on it if two put it in opposite orders, each by more than any stated margin, and it's otherwise too close to tell if one is within that margin. Signs are counted likewise. A percentage is null where the mean size is within the margin. Agreement between methods doesn't show that they're right.", "quantities": [{"quantity": "the binding energy against the free atoms or radicals, in eV, with the Fermi level at mid-gap in amorphous ZrO₂", "methods_and_checks": ["Plane-wave PAW DFT, with waves that fade out about a cutoff of 510 eV and end at 561, the one k-point (¼, ¼, ¼) and 0.01 eV of Gaussian smearing. The meta-GGA r²SCAN and the screened hybrid HSE06 each relaxed all the atoms, at a fixed lattice. The learned potential PET-MAD proposed the forms. Each defect is in its lowest held charge, and a group such as OH is whole unless a note says otherwise. A layer's band edges are calculated apart, in the same functional on a k-mesh, and lined up by the potential at its inner atoms. They are the bulk material's, and lack a thin layer's confinement, though a monolayer's are those of the lone sheet. A crystal's have r²SCAN's shift from spin–orbit coupling, which nothing else has, and a glass's lie in the tails of its bands. Against 10 measured activation energies of H₂'s reaction with dangling bonds and of the H's loss, with zero-point terms, HSE06 was 0.35 eV off on average (16% of their size). That missed our marks, but beat predicting no change between like cases. The others' mean misses were: HISS 0.36 eV (17%), r²SCAN 0.39 eV (18%). At the Si and Ge of a channel, its barriers counted from H₂ in the gas were on average 0.33 eV too low (21%), and its energies to free an H atom 0.48 eV too high (18%). Some of the measured barriers count from H₂ dissolved in the oxide, which could move that first error by 0.1 eV (6%) either way. Those are all in Si, SiGe, SiC or SiO₂, and no other material's, passivant's or step's energy was checked. r²SCAN's anharmonic X–H stretches were on average 2.6% from 12 measured ones, some of them on free surfaces. That failed our check, as it did no better between like cases than predicting no change. Against 10 measured levels of dangling bonds at Si and SiC under SiO₂, HSE06 was 0.58 eV off on average (28% of the gap). That failed our check, as it did no better between like cases than predicting no change. On Si its +1/0 levels were on average 0.31 eV too low (28%), and its 0/−1 levels 0.13 eV too high (12%). On SiC those of a C adatom over a second-layer C, which may not be the measured centre, were 2.01 eV too high (62%). Against 46 measured levels of main-group defects in bulk crystals, placed in the middle of such stacks' channels, HSE06 gave a value for 43, and was 0.13 eV off on average (7% of the gap). That missed our marks, but beat predicting no change between like cases. Against 24 measured levels of transition metals placed likewise, HSE06 was 0.18 eV off on average (13% of the gap). That passed our check. Against 9 measured levels in insulators, which are less surely assigned, HSE06 gave a value for 7, and was 0.54 eV off on average (8% of the insulator's calculated gap), mostly too low. That missed our marks, but beat predicting no change between like cases. Against 36 measured valence offsets at insulators, HSE06 was 0.73 eV off on average (36% of their size), mostly too low. That missed our marks, but beat predicting no change between like cases. HSE06's isotropic hyperfine couplings were a median of 22% from 9 measured ones. That missed our marks, but beat predicting no change between like cases."], "members": [{"member": "F", "note": "At mid-gap HSE06 has the charge +2 when bare, and +1 with the passivant. Bare: In r²SCAN charge +2 lies 3.82 eV lower, by its relaxation alone, once the defect has moved to a site nearby, which isn't counted here. With the passivant: In r²SCAN charge +1 lies 0.63 eV lower, by its relaxation alone, once the defect has moved to a site nearby, which isn't counted here. With the passivant: In HSE06's charge +3 the stack's own anions have bonded to each other (O67–O224), which takes two holes. A level that makes such a bond may be the stack's own, and the search reaches it beside only some defects."}, {"member": "H", "note": "At mid-gap HSE06 has the charge +2 when bare, and +3 with the passivant. In HSE06's charge +3 the passivant has left the vacancy's neighbours, and bonds only to O80. That charge's energies and levels are those of the open vacancy with the passivant beside it. In HSE06's charge +2 the passivant has left the vacancy's neighbours, and bonds only to O185. That charge's energies and levels are those of the open vacancy with the passivant beside it. This site's other passivants may count from the higher form, so their energies needn't compare with these. Bare: In r²SCAN charge +2 lies 2.20 eV lower, by its relaxation alone, once the defect has moved to a site nearby, which isn't counted here. Bare: In HSE06 these atoms have left their sites in the clean stack, by up to 1.9 Å: in charge +2, Al157 and Al164. The energies and levels of such a charge include that rearrangement. With the passivant: In r²SCAN charge +3 lies 1.88 eV lower, by its relaxation alone, once the defect has moved to a site nearby, which isn't counted here. With the passivant: In HSE06 these atoms have left their sites in the clean stack, by up to 1.9 Å: in charge +3, Al157 and Al164; in charge +1, Al157; in charge −1, H251. The energies and levels of such a charge include that rearrangement. With the passivant: In charge +2 the atoms ended in different forms in HSE06 and r²SCAN, so part of their difference is one of structure.", "HSE06": 2.49, "HISS": 2.65, "r²SCAN": 2.72}]}, {"quantity": "the energy that passivation takes up, in eV, with atoms exchanged with their elements and the Fermi level at mid-gap in amorphous ZrO₂", "methods_and_checks": ["Plane-wave PAW DFT, with waves that fade out about a cutoff of 510 eV and end at 561, the one k-point (¼, ¼, ¼) and 0.01 eV of Gaussian smearing. The meta-GGA r²SCAN and the screened hybrid HSE06 each relaxed all the atoms, at a fixed lattice. The learned potential PET-MAD proposed the forms. Each defect is in its lowest held charge, and a group such as OH is whole unless a note says otherwise. A layer's band edges are calculated apart, in the same functional on a k-mesh, and lined up by the potential at its inner atoms. They are the bulk material's, and lack a thin layer's confinement, though a monolayer's are those of the lone sheet. A crystal's have r²SCAN's shift from spin–orbit coupling, which nothing else has, and a glass's lie in the tails of its bands. Against 10 measured activation energies of H₂'s reaction with dangling bonds and of the H's loss, with zero-point terms, HSE06 was 0.35 eV off on average (16% of their size). That missed our marks, but beat predicting no change between like cases. The others' mean misses were: HISS 0.36 eV (17%), r²SCAN 0.39 eV (18%). At the Si and Ge of a channel, its barriers counted from H₂ in the gas were on average 0.33 eV too low (21%), and its energies to free an H atom 0.48 eV too high (18%). Some of the measured barriers count from H₂ dissolved in the oxide, which could move that first error by 0.1 eV (6%) either way. Those are all in Si, SiGe, SiC or SiO₂, and no other material's, passivant's or step's energy was checked. r²SCAN's anharmonic X–H stretches were on average 2.6% from 12 measured ones, some of them on free surfaces. That failed our check, as it did no better between like cases than predicting no change. Against 10 measured levels of dangling bonds at Si and SiC under SiO₂, HSE06 was 0.58 eV off on average (28% of the gap). That failed our check, as it did no better between like cases than predicting no change. On Si its +1/0 levels were on average 0.31 eV too low (28%), and its 0/−1 levels 0.13 eV too high (12%). On SiC those of a C adatom over a second-layer C, which may not be the measured centre, were 2.01 eV too high (62%). Against 46 measured levels of main-group defects in bulk crystals, placed in the middle of such stacks' channels, HSE06 gave a value for 43, and was 0.13 eV off on average (7% of the gap). That missed our marks, but beat predicting no change between like cases. Against 24 measured levels of transition metals placed likewise, HSE06 was 0.18 eV off on average (13% of the gap). That passed our check. Against 9 measured levels in insulators, which are less surely assigned, HSE06 gave a value for 7, and was 0.54 eV off on average (8% of the insulator's calculated gap), mostly too low. That missed our marks, but beat predicting no change between like cases. Against 36 measured valence offsets at insulators, HSE06 was 0.73 eV off on average (36% of their size), mostly too low. That missed our marks, but beat predicting no change between like cases. HSE06's isotropic hyperfine couplings were a median of 22% from 9 measured ones. That missed our marks, but beat predicting no change between like cases."], "members": [{"member": "F", "note": "At mid-gap HSE06 has the charge +2 when bare, and +1 with the passivant. Bare: In r²SCAN charge +2 lies 3.82 eV lower, by its relaxation alone, once the defect has moved to a site nearby, which isn't counted here. With the passivant: In r²SCAN charge +1 lies 0.63 eV lower, by its relaxation alone, once the defect has moved to a site nearby, which isn't counted here. With the passivant: In HSE06's charge +3 the stack's own anions have bonded to each other (O67–O224), which takes two holes. A level that makes such a bond may be the stack's own, and the search reaches it beside only some defects."}, {"member": "H", "note": "At mid-gap HSE06 has the charge +2 when bare, and +3 with the passivant. In HSE06's charge +3 the passivant has left the vacancy's neighbours, and bonds only to O80. That charge's energies and levels are those of the open vacancy with the passivant beside it. In HSE06's charge +2 the passivant has left the vacancy's neighbours, and bonds only to O185. That charge's energies and levels are those of the open vacancy with the passivant beside it. This site's other passivants may count from the higher form, so their energies needn't compare with these. Bare: In r²SCAN charge +2 lies 2.20 eV lower, by its relaxation alone, once the defect has moved to a site nearby, which isn't counted here. Bare: In HSE06 these atoms have left their sites in the clean stack, by up to 1.9 Å: in charge +2, Al157 and Al164. The energies and levels of such a charge include that rearrangement. With the passivant: In r²SCAN charge +3 lies 1.88 eV lower, by its relaxation alone, once the defect has moved to a site nearby, which isn't counted here. With the passivant: In HSE06 these atoms have left their sites in the clean stack, by up to 1.9 Å: in charge +3, Al157 and Al164; in charge +1, Al157; in charge −1, H251. The energies and levels of such a charge include that rearrangement. With the passivant: In charge +2 the atoms ended in different forms in HSE06 and r²SCAN, so part of their difference is one of structure.", "HSE06": -0.23}]}, {"quantity": "the level +3/+2 with the passivant, in eV over the valence edge of amorphous ZrO₂", "methods_and_checks": ["Plane-wave PAW DFT, with waves that fade out about a cutoff of 510 eV and end at 561, the one k-point (¼, ¼, ¼) and 0.01 eV of Gaussian smearing. The meta-GGA r²SCAN and the screened hybrid HSE06 each relaxed all the atoms, at a fixed lattice. The learned potential PET-MAD proposed the forms. Each defect is in its lowest held charge, and a group such as OH is whole unless a note says otherwise. A layer's band edges are calculated apart, in the same functional on a k-mesh, and lined up by the potential at its inner atoms. They are the bulk material's, and lack a thin layer's confinement, though a monolayer's are those of the lone sheet. A crystal's have r²SCAN's shift from spin–orbit coupling, which nothing else has, and a glass's lie in the tails of its bands. Against 10 measured activation energies of H₂'s reaction with dangling bonds and of the H's loss, with zero-point terms, HSE06 was 0.35 eV off on average (16% of their size). That missed our marks, but beat predicting no change between like cases. The others' mean misses were: HISS 0.36 eV (17%), r²SCAN 0.39 eV (18%). At the Si and Ge of a channel, its barriers counted from H₂ in the gas were on average 0.33 eV too low (21%), and its energies to free an H atom 0.48 eV too high (18%). Some of the measured barriers count from H₂ dissolved in the oxide, which could move that first error by 0.1 eV (6%) either way. Those are all in Si, SiGe, SiC or SiO₂, and no other material's, passivant's or step's energy was checked. r²SCAN's anharmonic X–H stretches were on average 2.6% from 12 measured ones, some of them on free surfaces. That failed our check, as it did no better between like cases than predicting no change. Against 10 measured levels of dangling bonds at Si and SiC under SiO₂, HSE06 was 0.58 eV off on average (28% of the gap). That failed our check, as it did no better between like cases than predicting no change. On Si its +1/0 levels were on average 0.31 eV too low (28%), and its 0/−1 levels 0.13 eV too high (12%). On SiC those of a C adatom over a second-layer C, which may not be the measured centre, were 2.01 eV too high (62%). Against 46 measured levels of main-group defects in bulk crystals, placed in the middle of such stacks' channels, HSE06 gave a value for 43, and was 0.13 eV off on average (7% of the gap). That missed our marks, but beat predicting no change between like cases. Against 24 measured levels of transition metals placed likewise, HSE06 was 0.18 eV off on average (13% of the gap). That passed our check. Against 9 measured levels in insulators, which are less surely assigned, HSE06 gave a value for 7, and was 0.54 eV off on average (8% of the insulator's calculated gap), mostly too low. That missed our marks, but beat predicting no change between like cases. Against 36 measured valence offsets at insulators, HSE06 was 0.73 eV off on average (36% of their size), mostly too low. That missed our marks, but beat predicting no change between like cases. HSE06's isotropic hyperfine couplings were a median of 22% from 9 measured ones. That missed our marks, but beat predicting no change between like cases."], "members": [{"member": "F", "note": "In HSE06 these two charges are never the lowest together. Bare: In r²SCAN charge +2 lies 3.82 eV lower, by its relaxation alone, once the defect has moved to a site nearby, which isn't counted here. With the passivant: In r²SCAN charge +1 lies 0.63 eV lower, by its relaxation alone, once the defect has moved to a site nearby, which isn't counted here. With the passivant: In HSE06's charge +3 the stack's own anions have bonded to each other (O67–O224), which takes two holes. A level that makes such a bond may be the stack's own, and the search reaches it beside only some defects.", "HSE06": 0.9, "HISS": 1.3, "TASK": -0.14}, {"member": "H", "note": "In HSE06 these two charges are never the lowest together. In HSE06's charge +3 the passivant has left the vacancy's neighbours, and bonds only to O80. That charge's energies and levels are those of the open vacancy with the passivant beside it. In HSE06's charge +2 the passivant has left the vacancy's neighbours, and bonds only to O185. That charge's energies and levels are those of the open vacancy with the passivant beside it. This site's other passivants may count from the higher form, so their energies needn't compare with these. Bare: In r²SCAN charge +2 lies 2.20 eV lower, by its relaxation alone, once the defect has moved to a site nearby, which isn't counted here. Bare: In HSE06 these atoms have left their sites in the clean stack, by up to 1.9 Å: in charge +2, Al157 and Al164. The energies and levels of such a charge include that rearrangement. With the passivant: In r²SCAN charge +3 lies 1.88 eV lower, by its relaxation alone, once the defect has moved to a site nearby, which isn't counted here. With the passivant: In HSE06 these atoms have left their sites in the clean stack, by up to 1.9 Å: in charge +3, Al157 and Al164; in charge +1, Al157; in charge −1, H251. The energies and levels of such a charge include that rearrangement. With the passivant: In charge +2 the atoms ended in different forms in HSE06 and r²SCAN, so part of their difference is one of structure.", "HSE06": 4.68, "HISS": 5.29, "TASK": 4.72, "r²SCAN": 3.8}], "agreement": {"margin": 0.05, "HISS against HSE06": {"on_each_member's_sign": {"agree": 2, "disagree": 0}, "on_each_pair's_order": {"agree": 1, "disagree": 0}, "mean_difference": 0.505, "mean_absolute_difference_as_percent_of_the_mean_size": 18.1, "mean_absolute_difference_in_changes_between_members_as_percent_of_their_mean_size": 5.6}, "TASK against HSE06": {"on_each_member's_sign": {"agree": 1, "disagree": 1}, "on_each_pair's_order": {"agree": 1, "disagree": 0}, "mean_difference": -0.5, "mean_absolute_difference_as_percent_of_the_mean_size": 19.4, "mean_absolute_difference_in_changes_between_members_as_percent_of_their_mean_size": 28.6}}}, {"quantity": "the level +3/+1 with the passivant, in eV over the valence edge of amorphous ZrO₂", "methods_and_checks": ["Plane-wave PAW DFT, with waves that fade out about a cutoff of 510 eV and end at 561, the one k-point (¼, ¼, ¼) and 0.01 eV of Gaussian smearing. The meta-GGA r²SCAN and the screened hybrid HSE06 each relaxed all the atoms, at a fixed lattice. The learned potential PET-MAD proposed the forms. Each defect is in its lowest held charge, and a group such as OH is whole unless a note says otherwise. A layer's band edges are calculated apart, in the same functional on a k-mesh, and lined up by the potential at its inner atoms. They are the bulk material's, and lack a thin layer's confinement, though a monolayer's are those of the lone sheet. A crystal's have r²SCAN's shift from spin–orbit coupling, which nothing else has, and a glass's lie in the tails of its bands. Against 10 measured activation energies of H₂'s reaction with dangling bonds and of the H's loss, with zero-point terms, HSE06 was 0.35 eV off on average (16% of their size). That missed our marks, but beat predicting no change between like cases. The others' mean misses were: HISS 0.36 eV (17%), r²SCAN 0.39 eV (18%). At the Si and Ge of a channel, its barriers counted from H₂ in the gas were on average 0.33 eV too low (21%), and its energies to free an H atom 0.48 eV too high (18%). Some of the measured barriers count from H₂ dissolved in the oxide, which could move that first error by 0.1 eV (6%) either way. Those are all in Si, SiGe, SiC or SiO₂, and no other material's, passivant's or step's energy was checked. r²SCAN's anharmonic X–H stretches were on average 2.6% from 12 measured ones, some of them on free surfaces. That failed our check, as it did no better between like cases than predicting no change. Against 10 measured levels of dangling bonds at Si and SiC under SiO₂, HSE06 was 0.58 eV off on average (28% of the gap). That failed our check, as it did no better between like cases than predicting no change. On Si its +1/0 levels were on average 0.31 eV too low (28%), and its 0/−1 levels 0.13 eV too high (12%). On SiC those of a C adatom over a second-layer C, which may not be the measured centre, were 2.01 eV too high (62%). Against 46 measured levels of main-group defects in bulk crystals, placed in the middle of such stacks' channels, HSE06 gave a value for 43, and was 0.13 eV off on average (7% of the gap). That missed our marks, but beat predicting no change between like cases. Against 24 measured levels of transition metals placed likewise, HSE06 was 0.18 eV off on average (13% of the gap). That passed our check. Against 9 measured levels in insulators, which are less surely assigned, HSE06 gave a value for 7, and was 0.54 eV off on average (8% of the insulator's calculated gap), mostly too low. That missed our marks, but beat predicting no change between like cases. Against 36 measured valence offsets at insulators, HSE06 was 0.73 eV off on average (36% of their size), mostly too low. That missed our marks, but beat predicting no change between like cases. HSE06's isotropic hyperfine couplings were a median of 22% from 9 measured ones. That missed our marks, but beat predicting no change between like cases."], "members": [{"member": "F", "note": "Bare: In r²SCAN charge +2 lies 3.82 eV lower, by its relaxation alone, once the defect has moved to a site nearby, which isn't counted here. With the passivant: In r²SCAN charge +1 lies 0.63 eV lower, by its relaxation alone, once the defect has moved to a site nearby, which isn't counted here. With the passivant: In HSE06's charge +3 the stack's own anions have bonded to each other (O67–O224), which takes two holes. A level that makes such a bond may be the stack's own, and the search reaches it beside only some defects.", "HSE06": 0.82, "HISS": 1.32, "TASK": -0.49}, {"member": "H", "note": "In HSE06's charge +3 the passivant has left the vacancy's neighbours, and bonds only to O80. That charge's energies and levels are those of the open vacancy with the passivant beside it. In HSE06's charge +2 the passivant has left the vacancy's neighbours, and bonds only to O185. That charge's energies and levels are those of the open vacancy with the passivant beside it. This site's other passivants may count from the higher form, so their energies needn't compare with these. Bare: In r²SCAN charge +2 lies 2.20 eV lower, by its relaxation alone, once the defect has moved to a site nearby, which isn't counted here. Bare: In HSE06 these atoms have left their sites in the clean stack, by up to 1.9 Å: in charge +2, Al157 and Al164. The energies and levels of such a charge include that rearrangement. With the passivant: In r²SCAN charge +3 lies 1.88 eV lower, by its relaxation alone, once the defect has moved to a site nearby, which isn't counted here. With the passivant: In HSE06 these atoms have left their sites in the clean stack, by up to 1.9 Å: in charge +3, Al157 and Al164; in charge +1, Al157; in charge −1, H251. The energies and levels of such a charge include that rearrangement. With the passivant: In charge +2 the atoms ended in different forms in HSE06 and r²SCAN, so part of their difference is one of structure.", "HSE06": 2.6, "HISS": 3.14, "TASK": 1.95, "r²SCAN": 1.78}], "agreement": {"margin": 0.05, "HISS against HSE06": {"on_each_member's_sign": {"agree": 2, "disagree": 0}, "on_each_pair's_order": {"agree": 1, "disagree": 0}, "mean_difference": 0.52, "mean_absolute_difference_as_percent_of_the_mean_size": 30.4, "mean_absolute_difference_in_changes_between_members_as_percent_of_their_mean_size": 2.2}, "TASK against HSE06": {"on_each_member's_sign": {"agree": 1, "disagree": 1}, "on_each_pair's_order": {"agree": 1, "disagree": 0}, "mean_difference": -0.98, "mean_absolute_difference_as_percent_of_the_mean_size": 57.3, "mean_absolute_difference_in_changes_between_members_as_percent_of_their_mean_size": 37.1}}}, {"quantity": "the level +2/+1 with the passivant, in eV over the valence edge of amorphous ZrO₂", "methods_and_checks": ["Plane-wave PAW DFT, with waves that fade out about a cutoff of 510 eV and end at 561, the one k-point (¼, ¼, ¼) and 0.01 eV of Gaussian smearing. The meta-GGA r²SCAN and the screened hybrid HSE06 each relaxed all the atoms, at a fixed lattice. The learned potential PET-MAD proposed the forms. Each defect is in its lowest held charge, and a group such as OH is whole unless a note says otherwise. A layer's band edges are calculated apart, in the same functional on a k-mesh, and lined up by the potential at its inner atoms. They are the bulk material's, and lack a thin layer's confinement, though a monolayer's are those of the lone sheet. A crystal's have r²SCAN's shift from spin–orbit coupling, which nothing else has, and a glass's lie in the tails of its bands. Against 10 measured activation energies of H₂'s reaction with dangling bonds and of the H's loss, with zero-point terms, HSE06 was 0.35 eV off on average (16% of their size). That missed our marks, but beat predicting no change between like cases. The others' mean misses were: HISS 0.36 eV (17%), r²SCAN 0.39 eV (18%). At the Si and Ge of a channel, its barriers counted from H₂ in the gas were on average 0.33 eV too low (21%), and its energies to free an H atom 0.48 eV too high (18%). Some of the measured barriers count from H₂ dissolved in the oxide, which could move that first error by 0.1 eV (6%) either way. Those are all in Si, SiGe, SiC or SiO₂, and no other material's, passivant's or step's energy was checked. r²SCAN's anharmonic X–H stretches were on average 2.6% from 12 measured ones, some of them on free surfaces. That failed our check, as it did no better between like cases than predicting no change. Against 10 measured levels of dangling bonds at Si and SiC under SiO₂, HSE06 was 0.58 eV off on average (28% of the gap). That failed our check, as it did no better between like cases than predicting no change. On Si its +1/0 levels were on average 0.31 eV too low (28%), and its 0/−1 levels 0.13 eV too high (12%). On SiC those of a C adatom over a second-layer C, which may not be the measured centre, were 2.01 eV too high (62%). Against 46 measured levels of main-group defects in bulk crystals, placed in the middle of such stacks' channels, HSE06 gave a value for 43, and was 0.13 eV off on average (7% of the gap). That missed our marks, but beat predicting no change between like cases. Against 24 measured levels of transition metals placed likewise, HSE06 was 0.18 eV off on average (13% of the gap). That passed our check. Against 9 measured levels in insulators, which are less surely assigned, HSE06 gave a value for 7, and was 0.54 eV off on average (8% of the insulator's calculated gap), mostly too low. That missed our marks, but beat predicting no change between like cases. Against 36 measured valence offsets at insulators, HSE06 was 0.73 eV off on average (36% of their size), mostly too low. That missed our marks, but beat predicting no change between like cases. HSE06's isotropic hyperfine couplings were a median of 22% from 9 measured ones. That missed our marks, but beat predicting no change between like cases."], "members": [{"member": "F", "note": "In HSE06 these two charges are never the lowest together. Bare: In r²SCAN charge +2 lies 3.82 eV lower, by its relaxation alone, once the defect has moved to a site nearby, which isn't counted here. With the passivant: In r²SCAN charge +1 lies 0.63 eV lower, by its relaxation alone, once the defect has moved to a site nearby, which isn't counted here. With the passivant: In HSE06's charge +3 the stack's own anions have bonded to each other (O67–O224), which takes two holes. A level that makes such a bond may be the stack's own, and the search reaches it beside only some defects.", "HSE06": 0.73, "HISS": 1.34, "TASK": -0.85, "r²SCAN": -0.17}, {"member": "H", "note": "In HSE06 these two charges are never the lowest together. In HSE06's charge +3 the passivant has left the vacancy's neighbours, and bonds only to O80. That charge's energies and levels are those of the open vacancy with the passivant beside it. In HSE06's charge +2 the passivant has left the vacancy's neighbours, and bonds only to O185. That charge's energies and levels are those of the open vacancy with the passivant beside it. This site's other passivants may count from the higher form, so their energies needn't compare with these. Bare: In r²SCAN charge +2 lies 2.20 eV lower, by its relaxation alone, once the defect has moved to a site nearby, which isn't counted here. Bare: In HSE06 these atoms have left their sites in the clean stack, by up to 1.9 Å: in charge +2, Al157 and Al164. The energies and levels of such a charge include that rearrangement. With the passivant: In r²SCAN charge +3 lies 1.88 eV lower, by its relaxation alone, once the defect has moved to a site nearby, which isn't counted here. With the passivant: In HSE06 these atoms have left their sites in the clean stack, by up to 1.9 Å: in charge +3, Al157 and Al164; in charge +1, Al157; in charge −1, H251. The energies and levels of such a charge include that rearrangement. With the passivant: In charge +2 the atoms ended in different forms in HSE06 and r²SCAN, so part of their difference is one of structure.", "HSE06": 0.52, "HISS": 0.98, "TASK": -0.82, "r²SCAN": -0.24}], "agreement": {"margin": 0.05, "HISS against HSE06": {"on_each_member's_sign": {"agree": 2, "disagree": 0}, "on_each_pair's_order": {"agree": 1, "disagree": 0}, "mean_difference": 0.535, "mean_absolute_difference_as_percent_of_the_mean_size": 85.6, "mean_absolute_difference_in_changes_between_members_as_percent_of_their_mean_size": 71.4}, "TASK against HSE06": {"on_each_member's_sign": {"agree": 0, "disagree": 2}, "on_each_pair's_order": {"agree": 0, "disagree": 0, "too_close_to_tell": 1}, "mean_difference": -1.46, "mean_absolute_difference_as_percent_of_the_mean_size": 233.6, "mean_absolute_difference_in_changes_between_members_as_percent_of_their_mean_size": 114.3}, "r²SCAN against HSE06": {"on_each_member's_sign": {"agree": 0, "disagree": 2}, "on_each_pair's_order": {"agree": 1, "disagree": 0}, "mean_difference": -0.83, "mean_absolute_difference_as_percent_of_the_mean_size": 132.8, "mean_absolute_difference_in_changes_between_members_as_percent_of_their_mean_size": 66.7}}}]}